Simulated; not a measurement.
{"formula": "Sc4SnSbN2", "space_group": "P-6m2", "property": "plasma frequency and Fermi velocity", "method": {"name": "r²SCAN", "program": "The DFT code and BoltzTraP2 26.3.1", "known_error": "In our tests on 28 metals, its plasma frequencies missed the measured ones by 13% in the median and were mostly too high, most of all in the magnets Fe and FeSn, at 1.7 and 2.6 times the measured."}, "notes": ["BoltzTraP2 interpolated the bands from 132 irreducible k-points. The sums over the Fermi surface are at 300 K, without spin–orbit coupling. The plasma frequency is Drude's, unscreened. All electrons are taken to have one mean free path λ, which isn't calculated. Correlations that make electrons heavier are left out."], "structure": {"cell": {"a": 3.318, "c": 14.183}, "sites": [["Sc", "2g", 0, 0, 0.3352], ["Sc", "2h", "1/3", "2/3", 0.1698], ["Sn", "1a", 0, 0, 0], ["Sb", "1d", "1/3", "2/3", 0.5], ["N", "2i", "2/3", "1/3", 0.2533]], "relaxed_in": "r²SCAN", "starting_structure": "a calculated one from the Open Quantum Materials Database"}, "values": {"plasma_frequency_eV": 4.22, "rms_fermi_velocity_1e5_m_per_s": 4.62, "resistivity_times_mean_free_path_1e-16_ohm_m2": 14.4, "lowest_plasma_frequency_eV": 2.13, "highest_plasma_frequency_eV": 4.95, "resistivity_times_mean_free_path_along_best_axis_1e-16_ohm_m2": 11.0, "resistivity_times_mean_free_path_along_worst_axis_1e-16_ohm_m2": 36.8}, "ground_state": {"method": "r²SCAN", "program": "dft", "energy_above_hull_meV_per_atom": 138, "magnetic_order": "none"}, "notes_on_the_results": {"notes": ["The plasma frequency is 4.95 eV in the ab plane and 2.13 along c, with a root mean square of 4.22. On their own k-mesh, these sums have 0.54 states per eV and atom at the Fermi level.", "The resistivity times λ is 11.0 × 10⁻¹⁶ Ω m² in the ab plane and 36.8 along c, with a harmonic mean of 14.4."]}, "run_times": {"this_property": ["r²SCAN single point with band energies, 2 runs (8 atoms, 432 k-points): 23 s (bands at 72 k-points) and 30 s (bands at 132 k-points) on 4 vCPUs (Intel Xeon).", "r²SCAN single point with band energies (8 atoms, 432 k-points, bands at 320 k-points): 41 s on 16 vCPUs (Intel Xeon).", "BoltzTraP2, band interpolation and Boltzmann transport, 2 runs (8 atoms, 7 bands): 5 s (72 irreducible k-points) and 5 s (132 irreducible k-points) on 4 vCPUs (AMD EPYC).", "Together these used 15 vCPU-minutes."]}}